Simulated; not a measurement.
{"formula": "Cs2NaLuF6", "space_group": "Fm-3m", "property": "Bader charges", "method": {"name": "r²SCAN, with Bader's analysis of the density", "program": "our DFT code", "known_error": "In our tests on over 100 crystals, our DFT code's and VASP's mean charges of an element differed by 0.01 e in the median, and by about 0.3 e at most, in perchlorates, where our DFT code's match a calculation with all the electrons."}, "notes": ["A Bader charge is not an oxidation state: in a salt it's usually smaller, and in an alloy it also counts how the atoms share the space.", "Our own script averages the atoms' charges, and gives any maximum of the density on a bond between two like atoms of a non-metal or metalloid to those atoms.", "The remaining notes are on the crystal's structure and ground state.", "r²SCAN puts Lu's filled 4f levels above fluorine's 2p band, so a fluoride's gap can be too narrow in r²SCAN. In our tests two Lu fluorides' gaps lay 1.2 to 1.3 eV under those with Y in place of Lu, against 0.2 to 0.3 in HSE06.", "The gap of a halide in r²SCAN is typically 25 to 35% too narrow, by our tests."], "structure": {"cell": {"a": 8.966}, "sites": [["Cs", "8c", 0.25, 0.25, 0.25], ["Na", "4a", 0, 0, 0], ["Lu", "4b", 0.5, 0.5, 0.5], ["F", "24e", 0.2615, 0, 0]], "relaxed_in": "r²SCAN", "starting_structure": "a calculated one from the Alexandria database"}, "values": {"mean_charges_e": {"Cs": 0.91, "Na": 0.91, "Lu": 2.32, "F": -0.84}, "mean_basin_volumes_Å3": {"Cs": 32.2, "Na": 8.4, "Lu": 11.6, "F": 16.0}}, "ground_state": {"method": "r²SCAN", "program": "our DFT code", "energy_above_hull_meV_per_atom": 0, "magnetic_order": "none"}, "run_times": {"this_property": ["Our DFT code, r²SCAN single point with Bader charges (10 atoms, 6×6×6 k-mesh): 11 s on 4 vCPUs (Intel Xeon)."]}}